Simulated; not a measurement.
{"formula": "RhPS", "space_group": "Pca2_1", "property": "electric field gradients and quadrupole couplings", "method": {"name": "r²SCAN", "program": "dft", "known_error": "In our tests on 74 crystals, 83 quadrupole couplings of various elements lay typically 10% from the measured ones, and within 25% four times in five, though small ones can be far off."}, "notes": ["The gradients are for atoms at rest. Vzz is the tensor's principal value of largest size. A coupling is the size of eQVzz/h, for the isotope's tabulated quadrupole moment Q (Stone, IAEA, INDC(NDS)-0833, 2021).", "The remaining notes are on the crystal's structure and ground state.", "The gap in r²SCAN is typically 20 to 30% too narrow, by our tests."], "values": {"sites": {"Rh": {"Vzz_1e21_V_per_m2": -2.65, "asymmetry": 0.58}, "P": {"Vzz_1e21_V_per_m2": 9.46, "asymmetry": 0.02}, "S": {"Vzz_1e21_V_per_m2": 8.55, "asymmetry": 0.03, "Vzz_axis": "towards a neighbouring P", "isotope": "33S", "quadrupole_coupling_size_MHz": 14.4, "highest_NQR_line_MHz": 7.18}}}, "structure": {"cell": {"a": 5.661, "b": 5.698, "c": 5.641}, "sites": [["Rh", "4a", 0.0091, 0.2408, 0], ["P", "4a", 0.1094, 0.1342, 0.387], ["S", "4a", 0.1096, 0.6431, 0.1043]], "relaxed_in": "r²SCAN", "starting_structure": "a calculated one from the Open Quantum Materials Database"}, "ground_state": {"method": "r²SCAN", "program": "dft", "energy_above_hull_meV_per_atom": 0, "magnetic_order": "none"}, "notes_on_the_results": {"notes": ["Among the atoms of S, Vzz lies along 4 different directions.", "By Löwdin's projections, S's p orbital along the axis of Vzz holds 1.28 electrons, and the two across it 1.57 each on average. These counts move charge from anions to cations, so they compare only between sites with like neighbours, and to about 0.03 electron. In our tests such counts followed large changes of a gradient, but not always those of about 10%."]}, "run_times": {"this_property": ["r²SCAN single point with electric field gradients (12 atoms, 200 k-points): 14 s on 4 vCPUs (AMD EPYC).", "r²SCAN single point (12 atoms, 200 k-points): 25 s on 4 vCPUs (AMD EPYC).", "Together these used 2.6 vCPU-minutes."]}}